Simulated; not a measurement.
{"formula": "Ag7CuF12", "space_group": "R-3", "property": "relaxed structure and formation energy", "method": {"name": "r²SCAN", "program": "dft", "known_error": "On oxides and halides in our tests, it missed measured formation enthalpies by 0.07 eV per atom and volumes by 1% on average. Its competing phases and elements may have used any of our builds. Put on one zero, their energies agreed within 0.13 meV per atom in nine of ten, but about one magnetic run in fifty ended in another state."}, "notes": ["A learned potential took the relaxation's first steps, and DFT finished it. No distortion of lower symmetry was looked for, except any that an order of spins or orbitals brings, so the crystal may be unstable against one.", "The hull is built from a list of measured and predicted phases of these elements, in the same method. Most of those were relaxed by a learned potential and then loosely by DFT, which in a few left the potential's cell as it was.", "In our tests the cohesive energies of 22 transition metals missed by 0.4 eV per atom on average, and a compound carries its elements' errors in proportion.", "The states at the Fermi level are averaged over about 0.1 eV.", "A label such as Ag1 counts that element's sites, in the structure's order.", "The formation energy is relative to fcc Ag, fcc Cu and F₂ molecules.", "Our list of phases has no other structure of this formula, so none was compared.", "Without a U, r²SCAN can turn an insulating oxide or halide with moments into a metal.", "r²SCAN can give a metal moments that are too large, or that the real one lacks, and can choose the wrong order."], "caution": "Some of these results are doubtful; see the notes after them.", "values": {"formation_energy_eV_per_atom": -1.283, "energy_above_hull_meV_per_atom": 73, "cohesive_energy_eV_per_atom": 3.01, "band_gap_eV": 0.0, "states_at_fermi_level_per_eV_per_atom": 0.26, "unenhanced_sommerfeld_coefficient_mJ_per_K2_per_mol_of_atoms": 0.62, "density_g_per_cm3": 6.09, "volume_Å3_per_atom": 14.27, "magnetic_order": "ferromagnetic", "kind_of_order_is_decided_in_this_method": true, "net_moment_μB_per_formula_unit": 4.0, "dimensions_of_bonding": 3, "is_polar": false, "nearest_neighbours_Å": {"Cu–F": 1.92, "Ag–F": 2.14}, "neighbours": {"Ag1": "6 F at 2.54 Å", "Ag2": "6 F at 2.14 to 2.66 Å and 3 Ag (1 at 2.92 and 2 at 3.00 Å) [2 more F at 3.09 to 3.15 Å]", "Cu": "6 F at 1.92 Å [CuF₆ octahedron]", "F1": "3 Ag (1 at 2.14, 1 at 2.23 and 1 at 2.31 Å)", "F2": "1 Cu at 1.92 Å and 4 Ag at 2.50 to 2.66 Å"}, "shortest_distances_of_other_pairs_Å": {"Ag–Cu": 3.12}, "lowest_mixture_of_other_formulas": [{"formula": "Ag3CuF6", "space_group": "P2_1/c", "share_of_atoms": 0.5, "formation_energy_eV_per_atom": -1.444, "structure_is_from": "OQMD"}, {"formula": "Ag3F4", "space_group": "I-42d", "share_of_atoms": 0.35, "formation_energy_eV_per_atom": -1.241, "structure_is_by_analogy": true}, {"formula": "AgF2", "space_group": "Pbca", "share_of_atoms": 0.15, "formation_energy_eV_per_atom": -1.328, "structure_is_from": "the Materials Project"}], "energy_above_that_mixture_meV_per_atom": 73}, "structure": {"cell": {"a": 12.592, "c": 6.234}, "sites": [["Ag", "3a", 0, 0, 0], ["Ag", "18f", 0.025, 0.4426, 0.1819], ["Cu", "3b", 0, 0, 0.5], ["F", "18f", 0.0167, 0.4259, 0.687], ["F", "18f", 0.0449, 0.9045, 0.3213]], "relaxed_in": "r²SCAN", "before_relaxation": {"source": "a calculated one from the Alexandria database", "space_group": "R-3", "cell": {"a": 12.707, "c": 6.558}, "sites": [["Ag", "3a", 0, 0, 0], ["Ag", "18f", 0.0207, 0.4424, 0.1782], ["Cu", "3b", 0, 0, 0.5], ["F", "18f", 0.0196, 0.4237, 0.7007], ["F", "18f", 0.039, 0.8981, 0.3232]]}}, "notes_on_the_results": {"notes": ["Through its 6 F, Ag1 shares faces with 2 Cu, and corners with 18 Ag (Ag–F–Ag 105 to 140°). Through its 6 F, Ag2 shares edges with 5 Ag and 1 Cu, and corners with 5 Ag (Ag–F–Ag 105 to 171°) and 1 Cu. Through its 6 F, Cu shares faces with 2 Ag, edges with 6 Ag, and corners with 6 Ag.", "The Cu ions lie on a symmetry axis and, by a rough count from the net moment, may have their d level partly filled. Uniform strains that split it led to no clearly lower state, but no run started from a Jahn–Teller distortion that alternates from ion to ion. So r²SCAN could have missed a gap that needs such a distortion, or an order of the orbitals or charges."]}, "run_times": {"relaxation_and_ground_state": ["The learned potential PET-MAD, first guess at the structure, which DFT may not use (20 atoms): 22 s on 4 vCPUs (Intel Xeon).", "r²SCAN single point, 2 runs (20 atoms): 15 s (112 k-points, light settings) and 24 s (32 k-points, spin-polarised) on 4 vCPUs (AMD EPYC).", "r²SCAN single point, 18 runs (spin-polarised, light settings): from 10 s to 97 s (both of those: 20 atoms, 80 k-points) on 16 vCPUs (AMD EPYC), summing to 7.7 min.", "r²SCAN relaxation, 3 runs (spin-polarised): from 52 s (20 atoms, 135 k-points, 8 steps) to 98 s (40 atoms, 160 k-points, 5 steps) on 16 vCPUs, summing to 3.4 min.", "r²SCAN single point with band energies, 5 runs (20 atoms, 320 k-points, spin-polarised): from 25 s (bands at 15 k-points) to 61 s (bands at 154 k-points) on 16 vCPUs (AMD EPYC), summing to 2.9 min.", "Together these used 3.8 vCPU-hours."]}}